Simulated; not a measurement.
{"subject": "A step of wet etching: the Si–O bond of Si(OSiH₃)₂(OH)–OSiH₃, attacked in water by NH₂OH, by its O, with 3 further water molecules", "context": "The cluster is a free molecule that stands for one site of SiO₂, with no lattice to hold it. The etchant is met in hydroxylamine strippers. Clusters and etchants are crossed systematically, so this needn't be a workable etch, and one step's rate isn't a film's etch rate.", "cluster_smiles": "O[Si:1](O[SiH3])(O[SiH3])[O:2][SiH3]", "etchant_smiles": "[OH:3]N", "numbered_atoms": "1 is the centre, 2 leaves it, and 3 or an atom like it attacks. Protons on N, O, S and halogens are free to move, so the names are of the starting forms.", "total_charge": 0, "method": {"search": "A learned potential (OrbMol-v2), with a correction for the solvent that we fitted to DFT, searched at random for the complexes, intermediates and saddles, with protons passing directly or by way of the other molecules. It kept only paths on which the named etchant breaks the named bond, though a water may bind the centre too, and which leave the cluster's other bonds whole. So an attack by another of the molecules, on another bond or on a capping group may be faster. Most of that search ran on a quicker network that we taught to copy the potential, which then refined the lowest. All structures are closed shells, so no path by way of radicals, or of the solid's own electrons and holes, was searched.", "structures_and_vibrations": "B3LYP-D4 in PySCF, in a C-PCM continuum of water with SMD's radii (but at least 2 Å for metals), then converged the lowest candidates, followed each saddle downhill to both its ends by relaxations in short steps, and gave the vibrations, by differences of its forces. Its basis is def2-SVP on H to F, and def2-TZVP on heavier atoms without the main groups' f functions, with diffuse functions on N, chalcogens and halogens. Every structure, vibration and energy here is from DFT or beyond. ", "energies": "Final energies are single points by PySCF, in the def2-TZVPD basis with density fitting, in SMD's continuum of water at 25 °C, with SMD18's radii for Br and I and at least 2 Å for each metal. Elements past Kr have def2's scalar-relativistic core potentials, and there is no other relativity, no spin–orbit coupling and no counterpoise correction. The second continuum is C-PCM, with 1.2 times the van der Waals radii (1.32 Å for H, and at least 2.4 Å for metals) and no surface tensions. The values in a vacuum are on the same structures. There most ions with two or more negative charges don't bind their last electrons, which only the basis holds in. CCSD(T) is a composite estimate of its basis limit in a vacuum, with ωB97M-V's solvation energy added: Hartree–Fock in quadruple zeta, MP2's correlation extrapolated from triple and quadruple zeta (both by PySCF), and Psi4's DLPNO-CCSD(T) less its local MP2 in triple zeta, with its normal cut-offs, but for a tight one on pairs and looser ones on triples. The bases are jun-cc-pV(n+d)Z for H, B to F and Al to Cl, cc-pwCVnZ for the d block, and aug-cc-pwCVnZ less its highest diffuse shell for the heavier p block, with core potentials from Cu on. The d block's outer cores and the heavier p block's d shells are correlated, and other cores are frozen. On 14 small reactions of ours, the local approximation was 0.014 eV (0.6% of their mean size) from canonical CCSD(T) on average, and at most 0.04 eV (3%), and bound every complex a little too weakly.", "charges_and_bond_orders": "Charges, Wiberg's bond orders (both in intrinsic atomic orbitals) and frontier levels are ωB97M-V's in SMD. Atoms are numbered by their lines in that point's own structure, and angles are in degrees.", "free_energies": "A free energy adds to each method's energy the zero-point and thermal terms of a rigid rotor and harmonic oscillator, with Grimme's free-rotor entropy for soft modes, at 1 mol/L. Each state is the lowest arrangement that was found for it, with no symmetry number or entropy of conformers, so values are for one bond. Changes of conformer and of hydrogen bonds, the moves of protons away from an intermediate's centre or within the reactants' and products' complexes, and a metal's uptake of water are all taken to be fast.", "barriers_and_rates": "The barrier is the largest rise in free energy along the path, from the separate reactants, their complex, or any intermediate that is reached before that rise's top. B3LYP-D4, with estimated thermal terms, judges which minima off the path are so reached. But where such a minimum seemed deep enough to raise the barrier, and its way in lay within about 30 kJ/mol of that top, ωB97M-V at 25 °C settles it for all methods. Every method's barrier is along the path that is lowest by ωB97M-V, which needn't be its own lowest. Rates are Eyring's, with no tunnelling or recrossing. The continuum is that of pure water at 25 °C at every temperature, which is a rough stand-in for a hot or concentrated bath, and its own entropy is counted in the energy. Bringing molecules together costs a gas's entropy here, so a barrier from the separate reactants probably grows too fast with temperature, by roughly 15 kJ/mol in 100 K, and these rates give no reliable activation energy."}, "known_errors": "These calculations missed their check against measurements, in every method. On 31 measured rates of molecules in water, ωB97M-V's barriers are 13 kJ/mol (17%) off on average, which is over a hundredfold in rate. It orders 49 of 53 clearly different pairs of molecules' rates rightly, but its differences are about as far off as the measured ones are large. Against 19 etch rates of Si, Ge and their compounds, each taken as one site's barrier, it's 27 kJ/mol (30%) off, and orders only 16 of 21 clear pairs rightly, so it doesn't predict selectivities. Its 22 activation energies are 30 kJ/mol (51%) too low on average. No molecule tested an oxidation, fluoride's attack on Si, or any bond of Si or Ge but Si–O, and nothing tested HfO₂, ZrO₂, a low-k film or any III–V compound but AlN. For Si–O bonds, ωB97M-V's barriers are 13 kJ/mol (19%) too high on average for four methylsiloxanes with H₃O⁺ and OH⁻, but 30 (30%) too low against six etch rates of silica. In our own tests, three new searches in place of the one, with an earlier and less thorough way of following them up, moved 102 barriers by 4 kJ/mol (6%) on average, 13 of them by over 10, and by at most 26. Converging and vibrating the structures again in a triple-zeta basis on every atom moved 21 smaller cases' barriers by 1.2 kJ/mol (1.4%) on average, and by at most 4. The forces leave out the grid's response. Adding it, on a finer grid, moved 34 structures' free energies by 0.3 kJ/mol on average (0.4% of a typical barrier), and by at most 3.", "separate_reactants": {"about": "The zero of every level is the cluster alone at 1 mol/L, and the etchant together with its waters at 1 mol/L, each in the continuum.", "cluster": {"centre": "Si2", "centre's_charge": 1.96, "centre's_neighbours": [{"atoms": "Si2–O7", "group": "O(Si), which leaves", "length_ang": 1.622, "bond_order": 0.72, "charge": -1.02, "hydrogen_bonds_accepted": 0}, {"atoms": "Si2–O1", "group": "OH", "length_ang": 1.63, "bond_order": 0.76, "charge": -0.91, "hydrogen_bonds_accepted": 0, "angle_from_the_leaving_atom": 111}, {"atoms": "Si2–O3", "group": "O(Si)", "length_ang": 1.622, "bond_order": 0.72, "charge": -1.02, "hydrogen_bonds_accepted": 0, "angle_from_the_leaving_atom": 109}, {"atoms": "Si2–O5", "group": "O(Si)", "length_ang": 1.616, "bond_order": 0.73, "charge": -1.02, "hydrogen_bonds_accepted": 0, "angle_from_the_leaving_atom": 110}], "highest_filled_eV": -11.045, "lowest_empty_eV": 0.694}, "etchant_with_its_waters": {"molecules": "H₃NO + 3 H₂O", "highest_filled_eV": -10.059}}, "mechanism": "associative: the centre takes a new group, and the bond breaks afterwards", "lowest_path_found": [{"point": "the reactants' complex", "molecules": "Si₄H₉O₄⁻ + H₄NO⁺ + 3 H₂O", "free_energy_at_25_C_kJ_per_mol": {"ωB97M-V": 27.0, "PBE0-D3(BJ)": 17.6, "r²SCAN-D4": 14.6, "LC-ωPBE-D3(BJ)": 23.1, "ωB97M-V in C-PCM": 32.8}, "energy_without_thermal_terms_by_ωB97M-V_kJ_per_mol": -36.3, "centre": "Si2", "centre's_charge": 1.88, "centre's_neighbours": [{"atoms": "Si2–O7", "group": "O(Si), which leaves", "length_ang": 1.635, "bond_order": 0.7, "charge": -1.02, "hydrogen_bonds_accepted": 0}, {"atoms": "Si2–O1", "group": "O", "length_ang": 1.581, "bond_order": 0.96, "charge": -1.05, "hydrogen_bonds_accepted": 2, "angle_from_the_leaving_atom": 112}, {"atoms": "Si2–O3", "group": "O(Si)", "length_ang": 1.66, "bond_order": 0.66, "charge": -1.01, "hydrogen_bonds_accepted": 1, "angle_from_the_leaving_atom": 106}, {"atoms": "Si2–O5", "group": "O(Si)", "length_ang": 1.643, "bond_order": 0.69, "charge": -1.02, "hydrogen_bonds_accepted": 0, "angle_from_the_leaving_atom": 107}], "imaginary_modes_counted_as_real_per_cm": ["9i"]}, {"point": "saddle 1", "what": "Between the two ends of its descents, Si2–O9 forms.", "unstable_mode_per_cm": "86i", "that_mode_mostly_changes": ["Si2–O9"], "free_energy_at_25_C_kJ_per_mol": {"ωB97M-V": 41.3, "PBE0-D3(BJ)": 43.9, "r²SCAN-D4": 37.5, "LC-ωPBE-D3(BJ)": 43.7, "ωB97M-V in C-PCM": 50.6}, "energy_without_thermal_terms_by_ωB97M-V_kJ_per_mol": -31.2, "centre": "Si2", "centre's_charge": 1.89, "centre's_neighbours": [{"atoms": "Si2–O7", "group": "O(Si), which leaves", "length_ang": 1.636, "bond_order": 0.72, "charge": -1.01, "hydrogen_bonds_accepted": 0}, {"atoms": "Si2–O1", "group": "OH", "length_ang": 1.647, "bond_order": 0.75, "charge": -0.89, "hydrogen_bonds_accepted": 0, "angle_from_the_leaving_atom": 119}, {"atoms": "Si2–O3", "group": "O(Si)", "length_ang": 1.648, "bond_order": 0.68, "charge": -1.02, "hydrogen_bonds_accepted": 0, "angle_from_the_leaving_atom": 114}, {"atoms": "Si2–O5", "group": "O(Si)", "length_ang": 1.666, "bond_order": 0.65, "charge": -1.02, "hydrogen_bonds_accepted": 0, "angle_from_the_leaving_atom": 101}, {"atoms": "Si2–O9", "group": "O(N)", "length_ang": 2.32, "bond_order": 0.2, "charge": -0.62, "hydrogen_bonds_accepted": 1, "angle_from_the_leaving_atom": 79}]}, {"point": "intermediate 1", "what": "an adduct", "molecules": "Si₄H₁₃NO₅ + 3 H₂O", "free_energy_at_25_C_kJ_per_mol": {"ωB97M-V": 31.5, "PBE0-D3(BJ)": 34.3, "r²SCAN-D4": 27.3, "LC-ωPBE-D3(BJ)": 31.3, "ωB97M-V in C-PCM": 37.1}, "energy_without_thermal_terms_by_ωB97M-V_kJ_per_mol": -43.2, "centre": "Si2", "centre's_charge": 1.85, "centre's_neighbours": [{"atoms": "Si2–O7", "group": "O(Si), which leaves", "length_ang": 1.673, "bond_order": 0.66, "charge": -1.02, "hydrogen_bonds_accepted": 0}, {"atoms": "Si2–O1", "group": "OH", "length_ang": 1.669, "bond_order": 0.72, "charge": -0.9, "hydrogen_bonds_accepted": 0, "angle_from_the_leaving_atom": 122}, {"atoms": "Si2–O3", "group": "O(Si)", "length_ang": 1.673, "bond_order": 0.66, "charge": -1.02, "hydrogen_bonds_accepted": 0, "angle_from_the_leaving_atom": 114}, {"atoms": "Si2–O5", "group": "O(Si)", "length_ang": 1.724, "bond_order": 0.57, "charge": -1.02, "hydrogen_bonds_accepted": 0, "angle_from_the_leaving_atom": 94}, {"atoms": "Si2–O9", "group": "O(N)", "length_ang": 1.883, "bond_order": 0.43, "charge": -0.6, "hydrogen_bonds_accepted": 1, "angle_from_the_leaving_atom": 87}]}, {"point": "saddle 2", "what": "Between the two ends of its descents, H29 moves from O12 to O7.", "unstable_mode_per_cm": "411i", "that_mode_mostly_changes": ["O12–H29", "O7–H29"], "free_energy_at_25_C_kJ_per_mol": {"ωB97M-V": 87.1, "PBE0-D3(BJ)": 85.3, "r²SCAN-D4": 76.8, "LC-ωPBE-D3(BJ)": 86.9, "ωB97M-V in C-PCM": 92.9}, "energy_without_thermal_terms_by_ωB97M-V_kJ_per_mol": 14.1, "note": "By ωB97M-V, with the thermal terms, it lies under a neighbouring minimum, and so is no barrier from that side.", "centre": "Si2", "centre's_charge": 1.85, "centre's_neighbours": [{"atoms": "Si2–O7", "group": "OH(Si), which leaves", "length_ang": 1.844, "bond_order": 0.44, "charge": -0.88, "hydrogen_bonds_accepted": 0}, {"atoms": "Si2–O1", "group": "OH", "length_ang": 1.664, "bond_order": 0.73, "charge": -0.89, "hydrogen_bonds_accepted": 1, "angle_from_the_leaving_atom": 89}, {"atoms": "Si2–O3", "group": "O(Si)", "length_ang": 1.666, "bond_order": 0.65, "charge": -1.0, "hydrogen_bonds_accepted": 0, "angle_from_the_leaving_atom": 86}, {"atoms": "Si2–O5", "group": "O(Si)", "length_ang": 1.68, "bond_order": 0.65, "charge": -1.0, "hydrogen_bonds_accepted": 1, "angle_from_the_leaving_atom": 91}, {"atoms": "Si2–O9", "group": "O(N)", "length_ang": 1.788, "bond_order": 0.53, "charge": -0.65, "hydrogen_bonds_accepted": 0, "angle_from_the_leaving_atom": 175}], "other_changing_bonds": [{"atoms": "O7–H29", "length_ang": 1.161, "bond_order": 0.46}, {"atoms": "O12–H29", "length_ang": 1.261, "bond_order": 0.37}]}, {"point": "intermediate 2", "what": "an adduct", "molecules": "Si₄H₁₃NO₅ + 3 H₂O", "free_energy_at_25_C_kJ_per_mol": {"ωB97M-V": 88.7, "PBE0-D3(BJ)": 89.9, "r²SCAN-D4": 82.9, "LC-ωPBE-D3(BJ)": 90.2, "ωB97M-V in C-PCM": 93.7}, "energy_without_thermal_terms_by_ωB97M-V_kJ_per_mol": 11.5, "centre": "Si2", "centre's_charge": 1.86, "centre's_neighbours": [{"atoms": "Si2–O7", "group": "OH(Si), which leaves", "length_ang": 1.885, "bond_order": 0.41, "charge": -0.84, "hydrogen_bonds_accepted": 0}, {"atoms": "Si2–O1", "group": "OH", "length_ang": 1.661, "bond_order": 0.73, "charge": -0.89, "hydrogen_bonds_accepted": 1, "angle_from_the_leaving_atom": 88}, {"atoms": "Si2–O3", "group": "O(Si)", "length_ang": 1.674, "bond_order": 0.66, "charge": -1.0, "hydrogen_bonds_accepted": 1, "angle_from_the_leaving_atom": 90}, {"atoms": "Si2–O5", "group": "O(Si)", "length_ang": 1.661, "bond_order": 0.66, "charge": -1.0, "hydrogen_bonds_accepted": 0, "angle_from_the_leaving_atom": 84}, {"atoms": "Si2–O9", "group": "O(N)", "length_ang": 1.772, "bond_order": 0.55, "charge": -0.65, "hydrogen_bonds_accepted": 0, "angle_from_the_leaving_atom": 175}]}, {"point": "saddle 3", "what": "Between the two ends of its descents, Si2–O7 breaks.", "unstable_mode_per_cm": "94i", "that_mode_mostly_changes": ["Si2–O7"], "free_energy_at_25_C_kJ_per_mol": {"ωB97M-V": 82.5, "PBE0-D3(BJ)": 90.4, "r²SCAN-D4": 81.6, "LC-ωPBE-D3(BJ)": 88.0, "ωB97M-V in C-PCM": 89.1}, "energy_without_thermal_terms_by_ωB97M-V_kJ_per_mol": 19.5, "note": "By ωB97M-V, with the thermal terms, it lies under a neighbouring minimum, and so is no barrier from that side.", "centre": "Si2", "centre's_charge": 1.88, "centre's_neighbours": [{"atoms": "Si2–O7", "group": "OH(Si), which leaves", "length_ang": 2.196, "bond_order": 0.23, "charge": -0.86, "hydrogen_bonds_accepted": 0}, {"atoms": "Si2–O1", "group": "OH", "length_ang": 1.644, "bond_order": 0.76, "charge": -0.89, "hydrogen_bonds_accepted": 0, "angle_from_the_leaving_atom": 83}, {"atoms": "Si2–O3", "group": "O(Si)", "length_ang": 1.637, "bond_order": 0.7, "charge": -1.0, "hydrogen_bonds_accepted": 0, "angle_from_the_leaving_atom": 80}, {"atoms": "Si2–O5", "group": "O(Si)", "length_ang": 1.67, "bond_order": 0.65, "charge": -1.02, "hydrogen_bonds_accepted": 0, "angle_from_the_leaving_atom": 178}, {"atoms": "Si2–O9", "group": "O(N)", "length_ang": 1.675, "bond_order": 0.66, "charge": -0.62, "hydrogen_bonds_accepted": 1, "angle_from_the_leaving_atom": 79}], "other_imaginary_modes_counted_as_real_per_cm": ["18i"]}, {"point": "the products' complex", "molecules": "Si₃H₉NO₄ + SiH₄O + 3 H₂O", "free_energy_at_25_C_kJ_per_mol": {"ωB97M-V": 46.3, "PBE0-D3(BJ)": 43.1, "r²SCAN-D4": 38.7, "LC-ωPBE-D3(BJ)": 48.3, "ωB97M-V in C-PCM": 51.0}, "energy_without_thermal_terms_by_ωB97M-V_kJ_per_mol": -16.7, "centre": "Si2", "centre's_charge": 1.94, "centre's_neighbours": [{"atoms": "Si2–O7", "group": "OH(Si), which leaves", "length_ang": 3.85, "bond_order": 0, "charge": -0.91, "hydrogen_bonds_accepted": 1}, {"atoms": "Si2–O1", "group": "OH", "length_ang": 1.621, "bond_order": 0.78, "charge": -0.91, "hydrogen_bonds_accepted": 1}, {"atoms": "Si2–O3", "group": "O(Si)", "length_ang": 1.616, "bond_order": 0.74, "charge": -1.01, "hydrogen_bonds_accepted": 0}, {"atoms": "Si2–O5", "group": "O(Si)", "length_ang": 1.617, "bond_order": 0.74, "charge": -1.01, "hydrogen_bonds_accepted": 0}, {"atoms": "Si2–O9", "group": "O(N)", "length_ang": 1.658, "bond_order": 0.69, "charge": -0.65, "hydrogen_bonds_accepted": 0}]}], "barrier": {"at_25_C_kJ_per_mol": {"ωB97M-V": 88.7, "PBE0-D3(BJ)": 90.4, "r²SCAN-D4": 82.9, "LC-ωPBE-D3(BJ)": 90.2, "ωB97M-V in C-PCM": 93.7}, "range_over_the_methods_kJ_per_mol": 10.8, "that_range_as_percent_of_ωB97M-V's_barrier": 12, "by_ωB97M-V_it_runs": "from the separate reactants to intermediate 2", "its_parts_by_ωB97M-V_kJ_per_mol": {"energy_in_a_vacuum": -10.9, "the_continuum": 22.4, "zero_point_energy": 12.6, "thermal_enthalpy": -5.4, "minus_T_times_entropy": 70.0}, "the_same_rise_by_the_structures'_B3LYP-D4_kJ_per_mol": 100.4}, "rates": [{"celsius": 25, "barrier_by_ωB97M-V_kJ_per_mol": 88.7, "log10_of_the_rate_per_second_with_1_mol_per_L_of_etchant": {"ωB97M-V": -2.7, "PBE0-D3(BJ)": -3.0, "r²SCAN-D4": -1.7, "LC-ωPBE-D3(BJ)": -3.0, "ωB97M-V in C-PCM": -3.6}, "log10_of_the_dilute_rate_constant_from_the_separate_reactants_by_ωB97M-V_L_per_mol_s": -2.7}, {"celsius": 80, "barrier_by_ωB97M-V_kJ_per_mol": 100.9, "log10_of_the_rate_per_second_with_1_mol_per_L_of_etchant": {"ωB97M-V": -2.1, "PBE0-D3(BJ)": -2.2, "r²SCAN-D4": -1.2, "LC-ωPBE-D3(BJ)": -2.3, "ωB97M-V in C-PCM": -2.8}}], "another_path": {"mechanism": "associative: the centre takes a new group, and the bond breaks afterwards", "points": ["the reactants' complex", "saddle 1", "intermediate 1", {"point": "saddle 4", "what": "Between the two ends of its descents, Si2–O7 breaks.", "unstable_mode_per_cm": "161i", "that_mode_mostly_changes": ["Si2–O7"], "free_energy_at_25_C_kJ_per_mol": {"ωB97M-V": 90.6, "PBE0-D3(BJ)": 87.4, "r²SCAN-D4": 80.1, "LC-ωPBE-D3(BJ)": 91.6, "ωB97M-V in C-PCM": 96.1}, "energy_without_thermal_terms_by_ωB97M-V_kJ_per_mol": 16.6, "centre": "Si2", "centre's_charge": 1.89, "centre's_neighbours": [{"atoms": "Si2–O7", "group": "O(Si), which leaves", "length_ang": 2.423, "bond_order": 0.18, "charge": -1.03, "hydrogen_bonds_accepted": 2}, {"atoms": "Si2–O1", "group": "OH", "length_ang": 1.642, "bond_order": 0.74, "charge": -0.87, "hydrogen_bonds_accepted": 1, "angle_from_the_leaving_atom": 77}, {"atoms": "Si2–O3", "group": "O(Si)", "length_ang": 1.644, "bond_order": 0.68, "charge": -1.02, "hydrogen_bonds_accepted": 0, "angle_from_the_leaving_atom": 176}, {"atoms": "Si2–O5", "group": "O(Si)", "length_ang": 1.623, "bond_order": 0.72, "charge": -1.0, "hydrogen_bonds_accepted": 0, "angle_from_the_leaving_atom": 81}, {"atoms": "Si2–O9", "group": "O(N)", "length_ang": 1.692, "bond_order": 0.66, "charge": -0.61, "hydrogen_bonds_accepted": 0, "angle_from_the_leaving_atom": 82}]}, "the products' complex"], "barrier_at_25_C_kJ_per_mol": {"ωB97M-V": 90.6, "PBE0-D3(BJ)": 87.4, "r²SCAN-D4": 80.1, "LC-ωPBE-D3(BJ)": 91.6, "ωB97M-V in C-PCM": 96.1}}, "net_reaction": {"about": "That bond's reaction with the neutral reagent, between separate molecules in the continuum with no explicit water, each at 1 mol/L but for water, which is pure. Against eight measured equilibria, ωB97M-V's net reactions are 28 kJ/mol (109%) too favourable for the four in which HF replaces a borate's OH, and 6 (47%) off on average for the rest.", "smiles": "NO + O[Si](O[SiH3])(O[SiH3])O[SiH3] >> NO[Si](O)(O[SiH3])O[SiH3] + O[SiH3]", "free_energy_at_25_C_kJ_per_mol": {"ωB97M-V": 15.9, "PBE0-D3(BJ)": 19.5, "r²SCAN-D4": 15.3, "LC-ωPBE-D3(BJ)": 20.9, "CCSD(T)": 17.6, "ωB97M-V in C-PCM": 19.9}, "energy_without_thermal_terms_by_ωB97M-V_kJ_per_mol": 14.3}, "other_saddles_or_held_points": {"about": "These are the structures' own B3LYP-D4 energies, with no thermal terms, above the reactants' complex. None is on the paths above.", "list": [{"between": ["the reactants' complex", "an adduct"], "is_a_saddle": true, "energy_kJ_per_mol": 41.3, "changing_bonds_ang": ["Si–N 2.58"]}, {"between": ["intermediate 1", "an adduct"], "is_a_saddle": true, "energy_kJ_per_mol": 81.8, "changing_bonds_ang": ["O–H 1.23", "O–H 1.19"]}, {"between": ["the products' complex", "an adduct"], "is_a_saddle": true, "energy_kJ_per_mol": 89.3, "changing_bonds_ang": ["Si–O 2.25"]}, {"between": ["intermediate 1", "a side reaction's product"], "is_a_saddle": true, "energy_kJ_per_mol": 91.8, "changing_bonds_ang": ["O–H 1.57", "O–H 1.30", "Si–O 1.96", "Si–O 2.63", "N–H 1.21", "O–H 1.04", "O–H 1.51"]}, {"between": ["intermediate 1", "an adduct"], "is_a_saddle": true, "energy_kJ_per_mol": 94.0, "changing_bonds_ang": ["O–H 1.55", "O–H 1.28", "O–H 1.15", "O–H 1.04", "O–H 1.02", "O–H 1.51"]}, {"between": ["intermediate 2", "an adduct"], "is_a_saddle": true, "energy_kJ_per_mol": 94.5, "changing_bonds_ang": ["O–H 1.26", "N–H 1.25"]}]}, "starts_in_the_search": 10001, "series": ["Si–OSiH₃, with OH or OSiH₃ on the centre, in which what changes is the number of OSiH₃ groups on the centre", "Si(OSiH₃)₂R–OSiH₃, in which what changes is the group R on the centre", "Si(OH)–OSiH₃, with OSiH₃ or NHSiH₃ on the centre, in which what changes is the number of NHSiH₃ groups on the centre", "M(OSiH₃)₂(OH)–OSiH₃, in which what changes is the element M", "Si(OSiH₃)₂(OH)–OSiH₃ with each etchant"], "structures_ang": {"the separate cluster": ["O -2.136 1.673 -0.412", "Si -0.853 0.694 -0.181", "O -0.679 -0.334 -1.424", "Si -0.400 -1.881 -1.924", "O -1.164 -0.119 1.180", "Si -0.639 -0.753 2.608", "O 0.509 1.562 -0.025", "Si 2.131 1.660 -0.311", "H -2.162 2.243 -1.194", "H -0.120 -2.741 -0.749", "H 0.766 -1.879 -2.837", "H -1.598 -2.378 -2.639", "H -0.802 -2.225 2.562", "H 0.788 -0.408 2.813", "H -1.459 -0.191 3.706", "H 2.403 2.894 -1.083", "H 2.575 0.473 -1.080", "H 2.839 1.712 0.989"], "the reactants' complex": ["O -0.446 -0.235 1.404", "Si 0.634 -0.622 0.315", "O 0.088 -1.767 -0.756", "Si 0.582 -3.276 -1.232", "O 1.999 -1.260 0.970", "Si 2.674 -1.648 2.420", "O 1.091 0.660 -0.591", "Si 1.404 1.300 -2.066", "O -2.850 0.305 1.004", "N -2.867 1.114 -0.139", "O -0.091 2.130 2.568", "O -2.079 -0.638 -2.158", "O -1.255 3.306 0.413", "H -1.838 0.056 1.163", "H 0.636 -4.188 -0.065", "H -0.412 -3.765 -2.213", "H 1.921 -3.201 -1.863", "H 3.991 -2.270 2.153", "H 2.857 -0.428 3.245", "H 1.810 -2.606 3.153", "H 0.916 0.399 -3.139", "H 2.865 1.504 -2.221", "H 0.715 2.610 -2.168", "H -3.833 1.433 -0.280", "H -2.570 0.557 -0.983", "H -2.249 1.964 -0.008", "H -0.168 1.209 2.181", "H 0.858 2.275 2.694", "H -1.313 -1.093 -1.747", "H -1.730 -0.249 -2.975", "H -0.588 3.462 -0.273", "H -0.750 2.964 1.197"], "saddle 1": ["O -0.597 -0.223 -1.373", "Si 0.896 -0.464 -0.721", "O 0.989 -1.334 0.676", "Si 1.534 -2.852 1.042", "O 1.476 -1.573 -1.821", "Si 0.941 -2.455 -3.094", "O 2.027 0.710 -0.851", "Si 2.477 1.990 0.098", "O 0.057 1.123 0.748", "N -0.198 0.687 2.038", "O -3.615 1.299 -0.359", "O -1.569 3.060 -0.045", "O -2.858 -0.131 1.847", "H -1.149 0.376 -0.847", "H 2.985 -2.966 0.761", "H 1.289 -3.052 2.489", "H 0.798 -3.875 0.264", "H 2.027 -3.382 -3.492", "H -0.262 -3.246 -2.731", "H 0.606 -1.578 -4.245", "H 2.610 1.645 1.533", "H 1.634 3.189 -0.103", "H 3.840 2.333 -0.392", "H -0.911 2.374 0.272", "H 0.362 -0.163 2.217", "H 0.056 1.405 2.731", "H -3.186 0.356 1.048", "H -3.492 0.807 -1.185", "H -2.896 1.983 -0.354", "H -1.174 3.442 -0.843", "H -3.487 0.083 2.552", "H -1.213 0.433 2.141"], "intermediate 1": ["O -0.738 -0.888 -1.787", "Si 0.402 -0.714 -0.580", "O 0.662 -1.880 0.589", "Si 1.817 -3.048 0.723", "O 1.672 -1.278 -1.600", "Si 1.855 -1.798 -3.133", "O 1.151 0.747 -0.257", "Si 2.632 1.328 -0.684", "O -1.034 -0.103 0.473", "N -0.682 0.177 1.789", "O -3.480 3.181 1.544", "O -2.075 2.224 -0.589", "O -2.956 1.008 3.090", "H -1.652 -0.677 -1.550", "H 3.181 -2.469 0.779", "H 1.550 -3.757 1.999", "H 1.742 -4.028 -0.387", "H 3.289 -2.128 -3.338", "H 1.053 -3.020 -3.408", "H 1.471 -0.759 -4.125", "H 2.770 1.465 -2.155", "H 3.729 0.476 -0.165", "H 2.748 2.674 -0.072", "H -1.312 2.769 -0.836", "H -0.262 -0.663 2.218", "H 0.018 0.936 1.817", "H -3.241 1.796 2.557", "H -4.400 3.309 1.269", "H -2.999 2.897 0.724", "H -1.686 1.390 -0.232", "H -3.676 0.365 3.000", "H -1.548 0.468 2.326"], "saddle 2": ["O 0.117 0.462 -1.663", "Si -0.463 -0.204 -0.252", "O -2.009 -0.060 0.353", "Si -3.422 -0.870 0.092", "O 0.627 -0.987 0.758", "Si 0.771 -2.635 0.936", "O -0.134 1.400 0.598", "Si -1.238 2.157 1.613", "O -0.936 -1.727 -1.059", "N -0.453 -1.950 -2.381", "O 3.041 0.195 1.541", "O 2.062 2.407 0.436", "O 2.218 2.092 -2.201", "H 3.111 0.222 2.508", "H -3.790 -0.887 -1.343", "H -3.366 -2.255 0.616", "H -4.461 -0.121 0.840", "H 1.256 -3.300 -0.297", "H -0.495 -3.249 1.395", "H 1.796 -2.817 1.993", "H -0.492 3.334 2.123", "H -2.429 2.636 0.882", "H -1.612 1.301 2.758", "H 1.416 1.521 -2.096", "H -1.265 -2.257 -2.926", "H 0.179 -2.756 -2.332", "H 2.171 -0.226 1.356", "H 1.926 2.856 -2.721", "H 0.911 1.898 0.506", "H 2.613 1.689 0.855", "H 0.085 -0.260 -2.348", "H 2.267 2.392 -0.542"], "intermediate 2": ["O 0.133 0.162 -1.717", "Si -0.495 -0.245 -0.234", "O 0.550 -0.830 0.936", "Si 0.661 -2.410 1.446", "O -2.031 0.085 0.304", "Si -3.484 -0.695 0.216", "O -0.128 1.516 0.325", "Si -1.230 2.480 1.172", "O -1.000 -1.860 -0.762", "N -0.485 -2.333 -2.006", "O 2.840 0.562 1.831", "O 2.158 2.465 0.037", "O 2.415 1.459 -2.464", "H 3.578 -0.045 1.669", "H -0.628 -2.895 1.987", "H 1.146 -3.311 0.375", "H 1.665 -2.394 2.537", "H -3.469 -1.956 0.993", "H -3.868 -0.970 -1.188", "H -4.478 0.228 0.815", "H -0.450 3.704 1.473", "H -2.390 2.838 0.333", "H -1.638 1.839 2.437", "H 2.210 2.090 -3.170", "H -1.289 -2.720 -2.508", "H 0.126 -3.126 -1.786", "H 2.038 0.070 1.545", "H 1.562 0.998 -2.269", "H 0.842 1.926 0.174", "H 2.633 1.851 0.649", "H 0.097 -0.667 -2.268", "H 2.409 2.188 -0.881"], "saddle 3": ["O -1.238 1.099 -1.072", "Si -0.537 0.448 0.266", "O -1.427 -0.521 1.241", "Si -2.000 -0.457 2.788", "O -0.463 1.843 1.181", "Si -1.098 3.356 1.177", "O -0.562 -1.387 -0.940", "Si -1.209 -2.840 -0.440", "O 1.094 0.065 0.258", "N 2.060 1.129 0.252", "O 2.420 -2.381 0.123", "O 1.076 -1.086 -2.928", "O 1.995 1.434 -2.481", "H -1.449 0.484 -1.789", "H -2.913 0.699 2.957", "H -0.877 -0.345 3.749", "H -2.739 -1.717 3.024", "H -0.518 4.168 0.078", "H -2.573 3.313 1.018", "H -0.765 3.989 2.476", "H -0.619 -3.285 0.841", "H -2.677 -2.712 -0.307", "H -0.893 -3.835 -1.495", "H 2.224 -2.839 0.954", "H 1.782 1.782 0.994", "H 2.916 0.673 0.579", "H 1.884 -1.560 0.163", "H 0.618 -1.083 -3.782", "H 1.433 -0.163 -2.818", "H 0.069 -1.341 -1.732", "H 2.110 1.459 -1.488", "H 2.875 1.613 -2.845"], "the products' complex": ["O -0.666 1.499 -0.331", "Si 0.898 1.107 -0.167", "O 1.223 -0.123 -1.163", "Si 1.059 -0.867 -2.625", "O 1.883 2.353 -0.466", "Si 3.240 2.904 -1.229", "O -0.654 -2.337 0.580", "Si 0.222 -3.650 0.098", "O 1.258 0.706 1.401", "N 0.493 -0.342 2.017", "O -3.582 0.224 1.769", "O -2.492 -0.653 -0.592", "O -2.059 2.475 1.665", "H -1.155 1.938 0.433", "H -0.068 -1.824 -2.572", "H 2.318 -1.586 -2.920", "H 0.800 0.151 -3.671", "H 2.939 4.234 -1.804", "H 3.623 1.958 -2.304", "H 4.339 3.017 -0.242", "H 0.534 -4.539 1.248", "H -0.605 -4.389 -0.882", "H 1.504 -3.243 -0.533", "H -0.200 -1.594 1.093", "H 1.153 -0.777 2.669", "H -3.279 -0.147 0.899", "H -0.205 0.134 2.600", "H -4.535 0.367 1.668", "H -1.896 -1.362 -0.259", "H -1.895 0.120 -0.665", "H -2.656 1.694 1.805", "H -1.541 2.554 2.481"], "saddle 4": ["O -0.582 1.437 -0.554", "Si -0.893 -0.065 0.031", "O -2.120 -0.539 -0.955", "Si -2.509 -1.531 -2.205", "O -1.536 -0.195 1.515", "Si -2.934 -0.671 2.255", "O 1.011 0.646 1.350", "Si 0.809 0.903 2.940", "O 0.169 -1.301 -0.421", "N 1.517 -1.352 -0.055", "O 2.982 1.892 0.000", "O 0.466 1.221 -3.189", "O 2.757 0.062 -2.071", "H 0.127 1.864 -0.041", "H -1.637 -1.254 -3.375", "H -3.920 -1.268 -2.567", "H -2.356 -2.952 -1.809", "H -2.720 -0.544 3.713", "H -3.240 -2.079 1.909", "H -4.056 0.201 1.830", "H 0.519 -0.345 3.704", "H 2.058 1.477 3.528", "H -0.280 1.875 3.239", "H 1.618 -0.630 0.741", "H 1.742 -2.315 0.221", "H 2.091 -1.024 -0.878", "H 3.794 1.870 0.528", "H 2.284 1.466 0.571", "H 0.016 1.373 -2.331", "H -0.109 0.600 -3.662", "H 1.977 0.416 -2.557", "H 2.956 0.763 -1.404"]}, "run_times": ["search by a learned potential (OrbMol-v2) plus a model of solvation (32 atoms): 1,173 s on 32 vCPUs (Intel Xeon).", "convergence of saddles, with the descents to their ends, by B3LYP-D4 in C-PCM water, in PySCF, 12 runs (32 atoms): 140 to 3,472 s each on 16 vCPUs (AMD EPYC, Intel Xeon).", "relaxation of the lowest candidates by B3LYP-D4 in C-PCM water, in PySCF, 4 runs (32 atoms): 716 to 900 s each on 16 vCPUs (AMD EPYC).", "vibrations by B3LYP-D4 in C-PCM water, in PySCF, 8 runs (32 atoms): 886 to 1,160 s each on 32 vCPUs (AMD EPYC).", "def2-TZVPD single points in PySCF, in four functionals in SMD water, and in ωB97M-V also in C-PCM and a vacuum, 11 runs (32 atoms): 672 to 997 s each on 8 vCPUs (AMD EPYC, Intel Xeon).", "search by a learned potential (OrbMol-v2) plus a model of solvation, 3 runs (14 to 18 atoms): 213 to 363 s each on 16 vCPUs (AMD EPYC).", "relaxation of the lowest candidates by B3LYP-D4 in C-PCM water, in PySCF, 2 runs (17 to 18 atoms): 217 to 395 s each on 8 vCPUs (AMD EPYC).", "vibrations by B3LYP-D4 in C-PCM water, in PySCF, 2 runs (17 to 18 atoms): 208 to 315 s each on 16 vCPUs (AMD EPYC).", "relaxation of the lowest candidates by B3LYP-D4 in C-PCM water, in PySCF, 3 runs (5 to 14 atoms): 17 to 138 s each on 4 vCPUs (AMD EPYC).", "vibrations by B3LYP-D4 in C-PCM water, in PySCF, 3 runs (5 to 14 atoms): 15 to 194 s each on 4 vCPUs (AMD EPYC, Intel Xeon).", "search by a learned potential (OrbMol-v2) plus a model of solvation, 2 runs (5 to 6 atoms): 18 to 72 s each on 4 vCPUs (AMD EPYC).", "def2-TZVPD single points in PySCF, in four functionals in SMD water, and in ωB97M-V also in C-PCM and a vacuum, 5 runs (5 to 18 atoms): 28 to 346 s each on 4 vCPUs (AMD EPYC, Intel Xeon)."]}